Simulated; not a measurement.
{"formula": "BaTiO3", "space_group": "Pm-3m", "property": "relaxed structure and ground state", "method": {"name": "r²SCANh", "program": "dft", "in_general": "The crystal is relaxed with density functional theory in a plane-wave PAW code, using r²SCANh, a hybrid of r²SCAN with a tenth of exact exchange, with spin. DFT starts from a learned potential's guess (PET-MAD or PET-OMat) where that lies near the starting structure, and from the starting structure too where the guess goes far. A few collinear magnetic orders are tried wherever a moment survives, and the relaxation keeps the starting symmetry unless such an order lowers it. All this is at 0 K, for perfectly ordered crystals, without zero-point energy, spin–orbit coupling, a Hubbard U or long-range dispersion forces. Here r²SCAN relaxes each crystal first and searches its magnetic orders. r²SCANh then relaxes it again on a coarser k-mesh, and its energy is corrected to the usual mesh by the change that r²SCAN shows between the two. That leaves an error of about 2 meV per atom in an insulator, and up to 20 in a metal. Where both functionals give a crystal no moments and a gap of over 0.15 eV, and r²SCAN shows that the coarser mesh displaces its structure, that is corrected in the same way."}, "values": {"volume_Å3_per_atom": 12.63, "density_g_per_cm3": 6.13, "band_gap_eV": 3.0, "least_direct_gap_eV": 3.08, "magnetic_order": "none"}, "structure": {"cell": {"a": 3.982}, "sites": [["Ba", "1a", 0, 0, 0], ["Ti", "1b", 0.5, 0.5, 0.5], ["O", "3c", 0, 0.5, 0.5]], "relaxed_in": "r²SCANh", "starting_structure": "a calculated one from the Materials Project", "before_relaxation": {"space_group": "Pm-3m", "cell": {"a": 3.993}, "sites": [["Ba", "1a", 0, 0, 0], ["Ti", "1b", 0.5, 0.5, 0.5], ["O", "3c", 0, 0.5, 0.5]]}}, "measured": ["Measured at 298 K, in space group P4mm: a = 3.990 Å and c = 4.023 Å (Aimi et al., Journal of the Ceramic Society of Japan, 2020; COD 1559964). The relaxed volume is 1.4% smaller. The relaxed crystal is more symmetric than the measured one: its cell's shape differs by strains of up to 0.6%, and its atoms are displaced by up to 0.11 Å."], "notes_on_the_results": {"notes": ["Relaxed BaTiO₃: space group Pm-3m, 5 atoms in the primitive cell, 12.63 Å³ per atom, 6.13 g/cm³", "Neighbours: Ba has 12 O at 2.82 Å [BaO₁₂ cuboctahedron]. Ti has 6 O at 1.99 Å [TiO₆ octahedron]. O has 2 Ti at 1.99 Å (180° apart) and 4 Ba at 2.82 Å. The shortest Ba–Ti distance is 3.45 Å, Ba–Ba 3.98 Å and Ti–Ti 3.98 Å.", "Formation energy: −3.424 eV per atom, from bcc Ba (space group Im-3m), hcp Ti (space group P6_3/mmc) and O₂ molecules.", "Magnetism: no moments.", "r²SCAN had relaxed the crystal to 12.74 Å³ per atom.", "Band gap (r²SCANh): 3.00 eV, indirect, from R to Γ. The least direct gap is 3.08 eV, at Γ. On this structure r²SCAN's gap is 2.19 eV, and its least direct gap is 2.29 eV."]}, "run_times": {"this_calculation": ["The learned potential PET-MAD, first guess at the structure, which DFT may not use (5 atoms): 10 s on 4 vCPUs (AMD EPYC).", "r²SCAN single point, 4 runs (5 atoms): from 1 s (5×5×5 k-mesh) to 3 s (686 k-points) on 4 vCPUs (AMD EPYC), summing to 8 s.", "r²SCAN relaxation (5 atoms, 128 k-points, 3 steps): 2 s on 4 vCPUs (AMD EPYC).", "r²SCANh relaxation (5 atoms, 5×5×5 k-mesh, 4 steps): 60 s on 16 vCPUs (AMD EPYC).", "r²SCAN single point with band energies, 2 runs (5 atoms, 128 k-points): 1 s (bands at 4 k-points) and 2 s (bands at 44 k-points) on 4 vCPUs (AMD EPYC).", "r²SCANh single point (5 atoms, 128 k-points): 11 s on 16 vCPUs (AMD EPYC).", "Together these used 20 vCPU-minutes."]}}